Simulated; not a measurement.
{"title": "AsH₂C(CH₃)₃(g) → AsH₂* + C(CH₃)₃*, at two bonded surface atoms (bare Ga and bare As) on GaAs(110)", "sort": "dissociative adsorption", "process": "epitaxy on GaAs from the vapour, or its doping, pretreatment or contamination", "equation": "AsH₂C(CH₃)₃(g) → AsH₂* + C(CH₃)₃*", "surface": "GaAs(110): unreconstructed, and the face of cleavage rather than the usual one of growth. It is clean. The site is two bonded surface atoms (Ga and As), which are bare. In the equation, * marks a group on the surface.", "molecules": ["tert-butylarsine"], "series": [{"series": "dissociative adsorption, as the reaction changes (crystal: GaAs; face: (110); cover of the other sites: none; at two bonded surface atoms (bare Ga and bare As))", "what_changes": "the reaction", "here": "AsH₂C(CH₃)₃(g) → AsH₂* + C(CH₃)₃*"}, {"series": "dissociative adsorption, as the face changes (reaction: AsH₂C(CH₃)₃(g) → AsH₂* + C(CH₃)₃*; crystal: GaAs; cover of the other sites: none)", "what_changes": "the face", "here": "(110), at two bonded surface atoms (bare Ga and bare As)"}, {"series": "dissociative adsorption, as the crystal changes (reaction: AsH₂C(CH₃)₃(g) → AsH₂* + C(CH₃)₃*; face: (110); cover of the other sites: none; site: two bonded surface atoms)", "what_changes": "the crystal", "here": "GaAs, at two bonded surface atoms (bare Ga and bare As)"}], "method": {"slab": "The slab has 5 atomic layers, and was built at the bulk's r²SCAN+rVV10 lattice constants. Its lowest layer is held, as is the underside's ending of H. The top's reconstruction and cover were chosen, and weren't tested against others. For this record DFT relaxed all but the 24 held atoms of the slab's 72 (Ga₃₀As₃₀H₁₂), in a periodic cell of 11.98 by 11.30 Å at 90° (1.35 nm²) that is 27.5 Å high.", "dft": "Plane-wave PAW DFT in our DFT code, with a cutoff of 510 eV (around which the plane waves fade out), a 2×2 mesh of k-points shifted from Γ by 0.5 and 0.5 of a step, Gaussian smearing of 0.02 eV and a dipole correction. Each gas is one molecule in a box, at the same cutoff. Structures were converged on r²SCAN+rVV10's own forces, to 0.03 eV/Å unless a doubt says otherwise, by our optimiser, in which a learned potential only chooses the next point. Each energy is then a single point with a search for lower electronic states, magnetic ones included. The values in HSE06-D3(BJ), rev-vdW-DF2, RPBE and ωB97M-V are such single points on r²SCAN+rVV10's structures, and not those methods' own minima or saddles. RPBE has no dispersion term, so can put a state that dispersion binds, as it does a large adsorbed molecule, far too high.", "search": "Paths were searched with the potential PET-MAD (PET-MAD-S 1.6, learned from r²SCAN without spin), with D3(BJ) added. From 2 choices of reacting atoms it relaxed 373 poses with the bonds half made, tried to climb from 17 of them to saddles, and drove the bonds from 78 other starts, and found 8 paths, repeats included. The choices were of these sorts: AsH₂ goes to the Ga atom and C(CH₃)₃ to the As atom; AsH₂ goes to the As atom and C(CH₃)₃ to the Ga atom. 2 of the lowest paths were then tried in DFT. A path, or another reaction altogether, may exist.", "warnings": "The optimiser's points go through the program's interface for dynamics, which can warn of a trajectory's energy whenever the search jumps to an unrelated structure. A real change of electronic state at a given structure shows against its single point, and is then listed as a doubt."}, "known_errors": ["This sort of step missed our check against measurements. Against 3 measured activation energies of hydrides' and HCl's sticking on Si(001) and Ge(001), with zero-point terms added and the lowest of our mechanisms for each, r²SCAN+rVV10 was off by 0.33 eV on average (98% of their mean size), and too low in each. On the same structures the error was 0.26 eV (77%) in HSE06-D3(BJ), 0.21 eV (62%) in rev-vdW-DF2, 0.19 eV (57%) in RPBE. An apparent activation energy of sticking is only a rough measure of the saddle's energy from the gas.", "In 94 random steps of this kind, a second search with two to four times the tries found a path more than 0.1 eV lower, or one with no barrier, in 6, where barriers averaged 1.0 eV. Six slower ones hadn't ended, and neither search can find a mechanism that wasn't among its routes.", "On our structures, mostly of non-metals, VASP's single points repeated 133 of r²SCAN+rVV10's barriers to 0.008 eV on average (1% of their mean size), and 159 reaction energies to 0.012 eV (1%). A finer k-mesh moved such values by under 0.01 eV on average (under 1%), and by 0.17 eV at most.", "Energies are electronic ones, extrapolated to no smearing, with no zero-point, thermal or entropy terms and no spin–orbit coupling. They hold for this slab and coverage, and the slab's size wasn't varied for this case."], "reacting_bonds": {"where_the_product's_search_began": "AsH₂ goes to the Ga atom and C(CH₃)₃ to the As atom", "bonds_to_form": ["As73–Ga5", "C74–As2"], "bonds_to_break": ["As73–C74"]}, "outcome": "No path for this step was found, so the barrier is unknown. One search ended thus: “The search hadn't ended after 540 DFT calculations.” The product is the lowest that a separate search with the potential found, relaxed by DFT.", "values": [{"quantity": "barrier", "definition": "No path was found.", "eV": null}, {"quantity": "adsorption energy", "definition": "The energy of the adsorbed complex less that of the reactants apart. It's negative where the gas binds, before it reacts. Only places near the reacting sites were searched.", "eV": {"r²SCAN+rVV10": -1.01, "HSE06-D3(BJ)": -1.26, "rev-vdW-DF2": -0.8, "RPBE": -0.05, "ωB97M-V": -1.04}, "agreement": "The slab's 4 methods with dispersion agree on the sign, and span 0.46 eV, or 46% of r²SCAN+rVV10's value. RPBE, without dispersion, has the same sign as r²SCAN+rVV10."}, {"quantity": "reaction energy", "definition": "The energy of the surface after the step less that of the reactants apart. It's negative where the step releases energy.", "eV": {"r²SCAN+rVV10": -1.04, "HSE06-D3(BJ)": -1.35, "rev-vdW-DF2": -0.82, "RPBE": 0.34, "ωB97M-V": -1.14}, "agreement": "The slab's 4 methods with dispersion agree on the sign, and span 0.53 eV, or 51% of r²SCAN+rVV10's value. RPBE, without dispersion, has the opposite sign to r²SCAN+rVV10."}], "states": {"about": "All of these are r²SCAN+rVV10's, unless a key names another method. An atom's number is its place in the cell, and a bonded neighbour is any atom within about 1.3 times the sum of the covalent radii, which at a saddle can be a mere contact. Energies count from the surface before the step, with any arriving gas far away. Stiff vibrations are the harmonic ones above 1300 cm⁻¹, of the atoms around the reacting bonds alone. A slab's gap and edges are those of the whole thin slab at its k-points, surface states and underside included, so they aren't the material's own. Those points omit Γ, so they can overstate even the slab's gap, and serve only to compare states. Where a molecule has no bound empty level, its LUMO is a state of its box. The dipole is the whole cell's, and is positive where its positive end is on top.", "in_order": [{"state": "the surface before the step", "is": "a minimum", "bonded_neighbours_Å": {"As2": "Ga5 2.42, Ga4 2.42, Ga14 2.47", "Ga5": "As17 2.41, As2 2.42, As3 2.42"}, "bader_charges_e": {"As2": -0.63, "Ga5": 0.68}, "gap_eV": {"r²SCAN+rVV10": 1.73, "HSE06-D3(BJ)": 2.11}, "band_edges_from_the_vacuum_eV": {"r²SCAN+rVV10": {"highest_filled": -5.48, "lowest_empty": -3.75}, "HSE06-D3(BJ)": {"highest_filled": -5.66, "lowest_empty": -3.54}}, "dipole_e_Å": -0.12}, {"state": "the arriving gas", "is": "a molecule of AsC₄H₁₁", "lengths_Å": {"As73–C74": 2.01}, "stiff_vibrations_per_cm": [2159, 2173], "bonded_neighbours_Å": {"As73": "H88 1.52, H87 1.52, C74 2.01", "C74": "C79 1.52, C83 1.53, C75 1.53, As73 2.01"}, "bader_charges_e": {"As73": 0.73, "C74": -0.19}, "homo_lumo_gap_eV": {"r²SCAN+rVV10": 5.76, "HSE06-D3(BJ)": 5.99}}, {"state": "the adsorbed complex", "is": "a minimum off the path, the lowest that was found with the gas whole, which may lie at another site", "energy_eV": -1.01, "lengths_Å": {"As73–C74": 1.99, "As73–Ga5": 2.59, "As73–As2": 3.79}, "stiff_vibrations_per_cm": [2218, 2250], "bonded_neighbours_Å": {"As2": "Ga4 2.41, Ga14 2.45, Ga5 2.45", "Ga5": "As17 2.44, As2 2.45, As3 2.45, As73 2.59", "As73": "H88 1.50, H87 1.51, C74 1.99, Ga5 2.59", "C74": "C75 1.52, C79 1.53, C83 1.53, As73 1.99"}, "bader_charges_e": {"As2": -0.67, "Ga5": 0.71, "As73": 0.71, "C74": -0.19, "sum over the atoms from the gas": 0.17}, "gap_eV": {"r²SCAN+rVV10": 1.75, "HSE06-D3(BJ)": 2.14}, "dipole_e_Å": 0.54}, {"state": "the surface after the step", "is": "a minimum", "energy_eV": -1.04, "lengths_Å": {"As73–Ga5": 2.45, "C74–As2": 2.04, "As73–C74": 4.5}, "stiff_vibrations_per_cm": [2138, 2178], "bonded_neighbours_Å": {"As2": "C74 2.04, Ga4 2.43, Ga14 2.48, Ga5 2.54", "Ga5": "As73 2.45, As3 2.46, As17 2.47, As2 2.54", "As73": "H88 1.52, H87 1.53, Ga5 2.45", "C74": "C75 1.52, C79 1.52, C83 1.52, As2 2.04"}, "bader_charges_e": {"As2": -0.3, "Ga5": 0.71, "As73": 0.28, "C74": -0.15, "sum over the atoms from the gas": -0.37}, "gap_eV": {"r²SCAN+rVV10": 1.75, "HSE06-D3(BJ)": 2.15}, "band_edges_from_the_vacuum_eV": {"r²SCAN+rVV10": {"highest_filled": -5.18, "lowest_empty": -3.43}, "HSE06-D3(BJ)": {"highest_filled": -5.38, "lowest_empty": -3.24}}, "dipole_e_Å": 0.09}]}, "structures": {"about": "Positions in Å of the reacting groups and the atoms that hold them, with the vacuum along +z. The slab is periodic in its plane, so two bonded atoms may be printed a cell apart. The minima and saddles are r²SCAN+rVV10's.", "the surface before the step": "As2 3.99 1.15 15.49; As3 7.98 1.15 15.49; Ga4 1.99 2.34 14.82; Ga5 5.98 2.34 14.82; Ga14 4.00 -0.06 13.33; As17 5.99 4.17 13.25", "the surface after the step": "As2 4.02 1.39 15.28; As3 8.00 1.16 15.50; Ga4 1.86 2.41 14.82; Ga5 6.14 2.77 15.37; Ga14 4.00 -0.11 13.30; As17 6.00 4.11 13.31; As73 6.12 4.17 17.39; C74 3.81 0.32 17.01; C75 2.93 -0.89 16.79; H76 3.40 -1.58 16.08; H77 2.81 -1.43 17.74; H78 1.93 -0.62 16.43; C79 5.20 -0.13 17.44; H80 5.69 -0.74 16.67; H81 5.86 0.71 17.66; H82 5.11 -0.73 18.35; C83 3.20 1.25 18.05; H84 3.14 0.71 19.01; H85 3.79 2.15 18.20; H86 2.18 1.54 17.78; H87 6.23 2.93 18.27; H88 4.61 4.16 17.49"}, "run_times": ["relaxations with the learned potential PET-MAD and D3(BJ) (72 atoms): 32 s on 8 vCPUs (AMD EPYC).", "search for the step's paths with the learned potential PET-MAD and D3(BJ), 2 runs (88 atoms): 4,653 to 11,482 s each on 16 vCPUs (AMD EPYC).", "search for the lowest product with the learned potential PET-MAD and D3(BJ) (88 atoms): 400 s on 16 vCPUs (AMD EPYC).", "r²SCAN+rVV10 relaxation in our DFT code, with the learned potential PET-MAD choosing the steps, 6 runs (72 to 88 atoms): 54 to 293 s each on 16 vCPUs (AMD EPYC, Intel Xeon).", "r²SCAN+rVV10 single point in our DFT code, with a search for lower electronic states, 6 runs (72 to 88 atoms): 107 to 381 s each on 16 vCPUs (AMD EPYC, Intel Xeon, Intel Xeon 6975P-C).", "r²SCAN+rVV10 relaxation of a molecule in our DFT code, with the learned potential PET-MAD choosing the steps (16 atoms): 36 s on 8 vCPUs (AMD EPYC).", "r²SCAN+rVV10 single point of a molecule in our DFT code, with a search for lower electronic states (16 atoms): 24 s on 8 vCPUs (AMD EPYC).", "rev-vdW-DF2 single point of a molecule in our DFT code, with a search for lower electronic states (16 atoms): 18 s on 8 vCPUs (AMD EPYC).", "RPBE single point of a molecule in our DFT code, with a search for lower electronic states (16 atoms): 15 s on 8 vCPUs (AMD EPYC).", "HSE06-D3(BJ) single point of a molecule in our DFT code, with a search for lower electronic states (16 atoms): 27 s on 8 vCPUs (AMD EPYC).", "ωB97M-V single point of a molecule in our DFT code, with a search for lower electronic states (16 atoms): 60 s on 8 vCPUs (AMD EPYC).", "rev-vdW-DF2 single point in our DFT code, with a search for lower electronic states, 5 runs (72 to 88 atoms): 114 to 192 s each on 16 vCPUs (AMD EPYC, Intel Xeon).", "RPBE single point in our DFT code, with a search for lower electronic states, 5 runs (72 to 88 atoms): 56 to 109 s each on 16 vCPUs (AMD EPYC, Intel Xeon).", "HSE06-D3(BJ) single point in our DFT code, with a search for lower electronic states (72 atoms): 862 s on 16 vCPUs (Intel Xeon).", "ωB97M-V single point in our DFT code, with a search for lower electronic states (72 atoms): 2,926 s on 16 vCPUs (AMD EPYC).", "HSE06-D3(BJ) single point in our DFT code, with a search for lower electronic states, 3 runs (88 atoms): 26 to 29 s each on one H100.", "ωB97M-V single point in our DFT code, with a search for lower electronic states, 3 runs (88 atoms): 63 to 70 s each on one H100.", "r²SCAN+rVV10 force constants by finite differences in our DFT code, 5 runs (72 to 88 atoms): 669 to 3,146 s each on 16 vCPUs (AMD EPYC, Intel Xeon).", "r²SCAN+rVV10 force constants by finite differences in our DFT code (16 atoms): 247 s on 8 vCPUs (Intel Xeon).", "r²SCAN+rVV10 search for saddles and their ends in our DFT code, with the learned potential PET-MAD choosing the steps (88 atoms): 50,622 s on 16 vCPUs (Intel Xeon).", "HSE06-D3(BJ) single point in our DFT code, with a search for lower electronic states (72 atoms): 21 s on one H200.", "ωB97M-V single point in our DFT code, with a search for lower electronic states (72 atoms): 57 s on one H200."]}